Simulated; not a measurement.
{"material": "amorphous Si₃N₄", "defect": "P in place of Si", "method": "These results are calculated by density functional theory, in the hybrid HSE06 unless a key names another functional. The film is modelled by 6 periodic cells, with no surface, which were chosen from 32 for a low energy, a wide gap and few dangling bonds. First learned NEP potentials quenched them from the melt at about 20 K/ps and a chosen density, with springs against gas molecules, and the learned PET-MAD-S 1.6 annealed those. r²SCAN then aged each by keeping whichever of over 100 local disturbances lowered it, and r²SCAN+rVV10 relaxed it to zero stress. Plain r²SCAN then relaxed its atoms once more. Each site is a random Si atom of a cell. The film only relaxes about the defect, and isn't melted or annealed with it, so an impurity that was there during growth may be bonded otherwise. Our plane-wave PAW DFT code relaxed each charge at fixed volume and spin, first in r²SCAN (500 eV) from distorted starts and from the neighbouring charges' structures, and then in HSE06 (450 eV) from the best of those, at Γ. Spin–orbit coupling and zero-point motion are left out. Charged cells have Kumagai and Oba's correction, and vertical levels that of Gake et al., both in our own code, with the film's dielectric constants from perturbation theory in r²SCAN, at Γ in one to three of its cells.", "known_error": "In our tests, mostly on vacancies, H and main-group guests in oxides and nitrides, a site's thermodynamic level in HSE06 moved by 0.05 eV in VASP at the same structures (root mean square), by 0.2 in a cell four times as large, and by 0.2 with 60% more starts, which moved a mean of six sites by 0.1. Most hardly moved, and a few by 1 eV or more. Those starts moved HSE06's vertical levels by 0.4 eV, and formation energies in both HSE06 and r²SCAN by 0.2, apart from two sites in Si₃N₄. Where we compared them, HSE06's gaps of such cells lay from about 1.5 eV under measured ones (SiO₂ and AlN) to about 1 over (Nb₂O₅), so whether a level near an edge is in a real film's gap isn't settled.", "check_against_measurements": "We found no measured level of an identified defect in an amorphous nitride. In HSE06, eleven vertical levels in amorphous oxides were 0.9 eV from measured absorption, photoemission and detrapping energies (root mean square), which misses our bar of 0.6, though an absorption also has the attraction that these leave out. The error in a change was 1.2 eV, against 2.1 for predicting none. HSE06's thermodynamic levels in two silicate glasses failed against redox potentials in melts: under 80% of pairs were in order, and changes were worse than predicting none. A melt compensates each charge and these cells don't, and the errors follow the defect's charge, by about 1 eV for each unit.", "definitions": "A level is the Fermi level at which two relaxed charges are equal in energy, whatever barrier lies between them. A vertical level keeps the atoms of its first charge, and has no attraction between electron and hole. Each method's edges are its own highest filled and lowest empty levels of the same cell with nothing added. They can be tail states, and they and the film's own traps can lie on the miscoordinated atoms that a fast quench leaves. U is the level at which a charge gains an electron less that at which it loses one. It is given only at sites where every carrier is on or beside the defect, and the spin on the P changes in both steps with no bond between anions made or broken, so its mean needn't be the difference of the mean levels. A carrier counts as spread if under about half of it lies in a sphere of 15 atoms' volume. So small a cell can't hold a shallow, hydrogen-like state. A state with no unpaired electron is spin-restricted. Each method has its own state of each charge, which is the lowest that it found, except that one with a spread carrier has to be 0.7 eV lower to count, and one with a carrier trapped elsewhere 0.5 eV. Charges that weren't tried can be lower, as the film itself can trap further carriers. A bond is any contact within 0.45 Å of the covalent radii's sum that no third atom bridges at over 80°. Formation energies have the Fermi level at the method's own valence edge, and exchange atoms with black P and Si. They leave out what the glass itself gained, where undoing the defect shows a gain. If the P held all the change, its formal valence would be the charge plus 4. An atom's spin or share is that in its Voronoi cell.", "charges_tried": ["+1", "0", "−1"], "site": "5 of 6", "place_angstrom": [6.0, 5.54, 7.22], "bonds_of_the_Si_that_was_there_in_r2scan": "N at 1.71, N at 1.71, N at 1.74, N at 1.76 Å", "the_host_cells_atoms_by_number_of_bonds_in_r2scan": {"N": {"3": 62, "4": 2}, "Si": {"4": 46, "5": 2}}, "structure_before_relaxing_made_from_the_r2scan_host": {"lattice_angstrom": [[10.525, -0.231, 0.111], [-0.231, 10.888, -0.115], [0.111, -0.115, 10.634]], "positions_angstrom": {"N1": [6.14, 2.13, 5.63], "N2": [4.15, 8.65, 9.41], "N3": [0.0, 9.87, 6.11], "N4": [9.1, 1.1, 1.69], "N5": [2.66, 4.14, 2.03], "N6": [0.7, 3.73, 5.88], "N7": [0.6, 5.98, 2.21], "N8": [2.1, 9.37, 7.78], "N9": [10.3, 8.04, 4.06], "N10": [5.44, 8.87, 4.57], "N11": [0.12, 5.37, 7.87], "N12": [2.52, 6.54, 8.42], "N13": [10.25, 6.74, 10.46], "N14": [2.95, 8.1, 3.12], "N15": [2.86, 10.4, 5.28], "N16": [4.92, 2.4, 8.09], "N17": [0.61, 7.28, 6.35], "N18": [9.26, -0.08, 9.71], "N19": [9.66, 2.34, 9.97], "N20": [4.09, 3.38, 10.2], "N21": [3.01, 10.22, 1.38], "N22": [3.93, 6.18, 0.25], "N23": [1.98, 7.76, 0.43], "N24": [7.97, 9.68, 3.12], "N25": [8.22, 8.2, 5.68], "N26": [0.35, 0.19, 3.72], "N27": [6.12, 10.61, 1.55], "N28": [1.26, 1.12, 6.49], "N29": [5.15, 4.62, 6.05], "N30": [10.47, 2.83, 3.38], "N31": [7.03, 5.16, 3.85], "N32": [1.1, 1.26, 0.99], "N33": [8.49, 5.02, 9.68], "N34": [3.44, 2.35, 5.84], "N35": [2.41, 1.85, 3.49], "N36": [1.78, 5.57, 4.56], "N37": [8.13, 8.81, 0.47], "N38": [6.83, 9.54, 8.66], "N39": [6.42, 5.4, 0.99], "N40": [5.69, 7.95, 1.97], "N41": [5.95, 7.3, 7.39], "N42": [8.55, 3.98, 1.61], "N43": [3.24, 7.78, 5.89], "N44": [8.38, 3.35, 5.62], "N45": [6.32, 7.19, 10.03], "N46": [8.67, 6.76, 2.26], "N47": [4.72, 10.14, 7.23], "N48": [7.15, 2.58, 10.06], "N49": [4.84, 0.74, 3.73], "N50": [4.03, 1.66, 1.36], "N51": [7.44, 1.88, 3.26], "N52": [3.21, 0.65, 9.47], "N53": [7.64, 5.71, 6.67], "N54": [7.04, 10.66, 5.75], "N55": [5.97, 4.81, 8.76], "N56": [2.23, 3.36, 8.13], "N57": [9.67, 5.49, 4.77], "N58": [7.55, 1.21, 7.78], "N59": [4.93, 3.42, 3.47], "N60": [4.44, 6.27, 3.86], "N61": [1.66, 4.91, 10.36], "N62": [8.75, 7.65, 8.43], "N63": [0.15, 9.09, 1.59], "N64": [9.34, 1.27, 5.51], "Si65": [1.6, 10.38, 6.49], "Si66": [8.34, 9.19, 9.41], "Si67": [9.95, 9.41, 3.14], "Si68": [3.11, 4.68, 0.42], "Si69": [2.07, 8.8, 1.75], "Si70": [3.39, 1.04, 4.69], "Si71": [2.76, 0.76, 0.57], "Si72": [5.68, 3.25, 9.38], "Si73": [6.94, 5.61, 9.91], "Si74": [6.44, 10.62, 7.35], "Si75": [1.4, 4.75, 3.05], "Si76": [4.68, 0.23, 2.08], "Si77": [8.56, 3.54, 10.53], "Si78": [7.62, 5.35, 2.2], "Si79": [7.73, 0.42, 2.46], "Si80": [8.31, 1.43, 9.26], "Si81": [0.03, 0.45, 5.46], "Si82": [3.52, 10.02, 8.53], "Si83": [10.05, 1.04, 0.24], "Si84": [0.92, 6.4, 0.55], "Si85": [4.72, 7.88, 3.34], "Si86": [3.43, 2.38, 8.95], "Si87": [5.4, 6.75, 0.8], "Si88": [5.9, 2.08, 3.99], "Si89": [7.67, 7.37, 7.05], "Si90": [4.92, 2.91, 6.47], "Si91": [7.75, 1.63, 6.09], "Si92": [7.14, 9.31, 4.81], "Si93": [3.21, 7.25, 9.87], "Si94": [9.61, 6.15, 8.97], "Si95": [9.91, 2.84, 5.18], "Si96": [3.59, 2.8, 2.58], "Si97": [9.41, 7.81, 1.01], "Si98": [4.15, 9.3, 5.74], "Si99": [8.1, 4.95, 5.23], "Si100": [0.47, 5.53, 5.91], "Si101": [5.34, 4.91, 4.3], "Si102": [8.87, 2.61, 2.54], "Si103": [2.08, 7.7, 7.17], "Si104": [0.91, 1.52, 2.78], "Si105": [9.96, 6.51, 3.39], "Si106": [2.89, 6.87, 4.43], "Si107": [6.92, 9.07, 1.65], "Si108": [1.61, 4.97, 8.63], "Si109": [10.02, 8.13, 5.72], "Si110": [5.72, 8.21, 8.82], "Si111": [1.89, 2.71, 6.55], "P112": [6.0, 5.54, 7.22]}}, "gap_in_hse06_ev": 4.1, "gap_in_r2scan_ev": 3.12, "levels": [{"charges": "+1/0", "above_valence_edge_in_hse06_ev": 2.67, "below_conduction_edge_in_hse06_ev": 1.43, "above_valence_edge_in_r2scan_ev": 1.98, "notes_on_hse06": ["Here a carrier lies mainly on the film's atoms beyond the defect's first neighbours at charge 0, in a trap that the film has anyway or that the defect made."]}, {"charges": "0/−1", "above_valence_edge_in_hse06_ev": 3.66, "below_conduction_edge_in_hse06_ev": 0.44, "above_valence_edge_in_r2scan_ev": 2.98, "notes_on_hse06": ["Here a carrier lies mainly on the film's atoms beyond the defect's first neighbours at charge 0, in a trap that the film has anyway or that the defect made."]}], "vertical_levels": [{"from_charge": "−1", "to_charge": "0", "above_valence_edge_in_hse06_ev": 0.66, "below_conduction_edge_in_hse06_ev": 3.44}], "states_in_hse06": [{"charge": "+1", "unpaired_electrons": 0, "lowest_of_the_charges_tried_at_fermi_levels": "below 2.67 eV", "formation_energy_in_r2scan_ev": 0.78, "correction_included_in_hse06_ev": 0.22, "bonds_of_the_added_P": "N at 1.63, N at 1.63, N at 1.64, N at 1.68 Å", "unpaired_electrons_tried_in_either_method": [0], "starts": {"HSE06": 1, "r²SCAN": 7}, "largest_force_ev_per_angstrom": 0.007}, {"charge": "0", "unpaired_electrons": 1, "carriers": "some trapped elsewhere in the film", "lowest_of_the_charges_tried_at_fermi_levels": "above 2.67 eV and below 3.66 eV", "formation_energy_in_r2scan_ev": 2.76, "bonds_of_the_added_P": "N at 1.63, N at 1.63, N at 1.64, N at 1.68 Å", "atoms_with_most_spin": [{"atom": "Si75", "spin": 0.57, "from_the_added_atom_angstrom": 6.1, "bonds": "N at 1.75, N at 1.76, N at 1.78 Å"}], "other_minima": [{"uncorrected_energy_over_this_in_hse06_ev": 1.21, "unpaired_electrons": 1, "carriers": "on or beside the defect"}], "unpaired_electrons_tried_in_either_method": [1], "starts": {"HSE06": 2, "r²SCAN": 14}, "largest_force_ev_per_angstrom": 0.013, "relaxed_positions_of_atoms_that_moved_over_0.15_angstrom": {"N4": [8.96, 1.03, 1.61], "N5": [2.84, 4.27, 2.02], "N30": [10.21, 2.56, 3.42], "N36": [1.84, 5.71, 4.66], "N64": [9.35, 1.27, 5.69], "Si75": [1.59, 4.83, 3.13]}}, {"charge": "−1", "unpaired_electrons": 0, "carriers": "on or beside the defect", "lowest_of_the_charges_tried_at_fermi_levels": "above 3.66 eV", "formation_energy_in_r2scan_ev": 5.74, "correction_included_in_hse06_ev": 0.17, "bonds_of_the_added_P": "N at 1.70, N at 1.73, N at 1.74 Å", "other_minima": [{"uncorrected_energy_over_this_in_hse06_ev": -0.18, "unpaired_electrons": 2, "carriers": "some trapped elsewhere in the film"}], "unpaired_electrons_tried_in_either_method": [0, 2], "starts": {"HSE06": 2, "r²SCAN": 21}, "largest_force_ev_per_angstrom": 0.01, "relaxed_positions_of_atoms_that_moved_over_0.15_angstrom": {"N25": [8.32, 8.15, 5.56], "N38": [6.74, 9.81, 9.13], "N41": [6.25, 8.4, 7.22], "N44": [8.34, 3.44, 5.75], "N45": [6.29, 7.12, 9.86], "N47": [4.65, 10.29, 7.23], "N53": [7.3, 5.9, 6.64], "N55": [6.05, 4.67, 8.66], "Si74": [6.46, 10.35, 7.4], "Si89": [7.67, 7.54, 7.02], "Si91": [7.72, 1.49, 6.16], "Si110": [5.76, 8.39, 8.86], "P112": [5.69, 5.59, 7.24]}}]}